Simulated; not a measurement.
{"formula": "La4O4Se2S", "space_group": "Amm2", "property": "surface energy and band edges", "of": {"face": "(0 0 1)", "terminations": ["half a plane of Se, with La at 1.80 Å beneath it as cut", "half a plane of Se, with S at 0.64 Å beneath it as cut"]}, "method": {"name": "r²SCAN on a slab", "program": "dft"}, "notes": ["The cut leaves half of one plane on each side, and a face that ends in a whole plane can have very different values.", "The cut breaks 11.5 La–Se (3.20 to 3.22 Å), 5.8 La–S (3.18 Å) and 2.9 Se–Se (2.48 Å) bonds per nm², besides 2.9 Se–S (3.08 Å) contacts, for the two new faces together.", "The slab's two sides differ, so its energy and stress are their means, and any pair of numbers is in the order of the terminations.", "The slab is bare and stoichiometric. A learned potential (PET-OMat) chose its cut.", "The remaining notes are on the crystal's structure and ground state.", "The gap in r²SCAN is typically 20 to 30% too narrow, by our tests."], "caution": "Some of these results are doubtful; see the notes after them.", "structure": {"cell": {"a": 8.497, "b": 4.082, "c": 13.141}, "sites": [["La", "2a", 0, 0, 0], ["La", "2b", 0.5, 0, 0.0249], ["La", "4c", 0.2326, 0, 0.6913], ["O", "2a", 0, 0, 0.5889], ["O", "2b", 0.5, 0, 0.6232], ["O", "4c", 0.2415, 0, 0.0948], ["Se", "4c", 0.3543, 0, 0.3633], ["S", "2a", 0, 0, 0.3149]], "relaxed_in": "r²SCAN", "starting_structure": "a calculated one, made by putting other elements into a structure from the Materials Project or the Crystallography Open Database and relaxing it with the learned potential PET-OMat", "slab": {"atoms": 66, "thickness_A": 19.7, "surface_cell": {"a": 8.16, "b": 8.5, "gamma": 90.0}}}, "values": {"mean_surface_energy_J_per_m2": null, "ionisation_energy_eV": null, "electron_affinity_eV": null}, "ground_state": {"method": "r²SCAN", "program": "dft", "energy_above_hull_meV_per_atom": 2, "magnetic_order": "none"}, "notes_on_the_results": {"notes": ["As cut, the slab has an electric field inside, from a polar cut or from charge that passes between its sides, and it wasn't relaxed. Another termination of this face needn't have one. Such a field tilts a slab's levels, and makes its energy depend on its thickness. So its figures are unreliable, and none is given as a value."], "on_the_method": {"known_error": "None applies, since it gives no value."}}, "run_times": {"this_property": ["The learned potential PET-OMat, first guess at the structure, which DFT may not use (11 atoms): 8 s on 4 vCPUs (AMD EPYC).", "The learned potential PET-OMat, screening and relaxations of candidate slabs, 5 runs (at most 128 atoms): from 42 s (1 face) to 5.1 min (13 faces) on 16 vCPUs, summing to 9.8 min.", "r²SCAN single point, 21 runs: from 20 s (33 atoms, 15 k-points, cell with vacuum) to 12 min (110 atoms, 28 k-points, cell with vacuum) on 16 vCPUs, summing to 45 min.", "r²SCAN single point, 12 runs: from 13 s (11 atoms, 45 k-points) to 1.8 min (33 atoms, 10 k-points, cell with vacuum) on 4 vCPUs, summing to 6.9 min.", "r²SCAN relaxation in a fixed cell (44 atoms, 8 k-points, cell with vacuum, 7 steps): 89 s on 4 vCPUs (AMD EPYC 9R45).", "r²SCAN relaxation in a fixed cell, 3 runs (cell with vacuum): from 66 s (66 atoms, 8 k-points, 7 steps) to 2.0 min (88 atoms, 4 k-points, 6 steps) on 16 vCPUs (Intel Xeon), summing to 4.2 min.", "r²SCAN single point with band energies, 2 runs (cell with vacuum): 2.5 min (66 atoms, 10 k-points, bands at 21 k-points) and 4.6 min (88 atoms, 6 k-points, bands at 14 k-points) on 16 vCPUs (Intel Xeon).", "r²SCAN single point with band energies, 2 runs (11 atoms, bands at 1 k-point): 8 s (48 k-points) and 9 s (45 k-points) on 4 vCPUs (Intel Xeon).", "HSE06 single point with band energies (11 atoms, 48 k-points, bands at 1 k-point): 32 s on 16 vCPUs (AMD EPYC).", "HSE06 single point, 2 runs (cell with vacuum): 73 s (55 atoms, 2 k-points) and 78 s (44 atoms, 3 k-points) on 16 vCPUs (Intel Xeon).", "Together these used 19 vCPU-hours.", "These runs were for 8 cuts of its faces together."]}}